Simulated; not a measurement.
{"formula": "CsCaI3", "space_group": "Pnma", "property": "band gap under pressure", "method": {"name": "r²SCAN+rVV10, from cells of slightly less and more volume with the shape and atoms relaxed, at 0 K", "program": "dft", "known_error": "In our tests of r²SCAN on nine mostly stiff crystals without moments, the gap's dE/d ln V was on average 1.0 eV from the measured one and its dE/dP 7 meV per GPa, though a soft crystal's error per GPa can be many times that."}, "notes": ["The slopes leave out spin–orbit coupling, which can change them.", "The remaining notes are on the crystal's structure and ground state.", "The gap of a halide in r²SCAN+rVV10 is typically 25 to 35% too narrow, by our tests.", "With spin–orbit coupling a gap in r²SCAN+rVV10 is usually too narrow, so it needn't be nearer the real one than the gap without."], "caution": "Some of these results are doubtful; see the notes after them.", "structure": {"cell": {"a": 8.679, "b": 12.232, "c": 8.396}, "sites": [["Cs", "4c", 0.0621, 0.25, 0.4795], ["Ca", "4a", 0, 0, 0], ["I", "4c", 0.5009, 0.25, 0.5619], ["I", "8d", 0.2012, 0.5307, 0.6986]], "relaxed_in": "r²SCAN+rVV10", "starting_structure": "a calculated one from the Materials Cloud three-dimensional crystals database, as copied in the data set Massive Atomic Diversity"}, "values": {"gap_slope_with_pressure_meV_per_GPa": -1.3, "gap_slope_with_log_volume_eV": 0.02, "least_direct_gap_slope_with_log_volume_eV": null, "hydrostatic_bulk_modulus_GPa": 17.6}, "ground_state": {"method": "r²SCAN+rVV10", "program": "dft", "energy_above_hull_meV_per_atom": 15, "band_gap_eV": 4.41, "band_gap_with_spin_orbit_eV": 4.14, "magnetic_order": "none"}, "notes_on_the_results": {"notes": ["With 2% less and more volume (steps of 0.02 in ln V), and the shape and atoms relaxed, the pressure changes by +0.37 and −0.34 GPa, which is a bulk modulus of 17.6 GPa. Each 1% of volume changes a by 0.24%, b by 0.23% and c by 0.53%.", "The r²SCAN+rVV10 gap changes by −1 meV when squeezed and by 0 meV when stretched, so dE/d ln V is 0.02 eV and dE/dP is −1.3 meV per GPa.", "The least direct gap changes by −9 meV when squeezed and by −4 meV when stretched. Those make no single slope. The squeezed side alone gives a dE/d ln V of 0.44 eV and the stretched side −0.18, and neither counts as a result.", "A slope of under 1 eV in the volume is within the method's error, so even its sign is unsure.", "The remaining notes are on the crystal's structure and ground state.", "The crystal lies 15 meV per atom above another structure of this formula, one from the Materials Project in space group Pnma too but with its atoms arranged differently.", "The ground state's band edges weren't searched for again with spin–orbit coupling, so its gap with that may be too wide."]}, "run_times": {"this_property": ["r²SCAN+rVV10 relaxation in a fixed cell, 6 runs (20 atoms, 54 k-points): from 17 s (1 step) to 30 s (3 steps) on 16 vCPUs (AMD EPYC), summing to 2.4 min.", "r²SCAN+rVV10 single point with band energies, 3 runs (20 atoms, 18 k-points, bands at 19 k-points): 17 to 19 s each on 16 vCPUs (AMD EPYC), summing to 54 s.", "Together these used 52 vCPU-minutes."]}}